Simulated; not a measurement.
{"formula": "NbCo", "space_group": "R-3m", "property": "electric field gradients and quadrupole couplings", "method": {"name": "r²SCAN", "program": "dft", "known_error": "In our tests on 74 crystals, none a known magnet or with a U, 83 quadrupole couplings lay typically 10% from the measured ones, but small ones can be far off, and in four salts with nearly degenerate d orbitals Fe's Mössbauer splittings were mostly 1.6 to 3 times too large."}, "notes": ["The gradients are for atoms at rest. Vzz is the tensor's principal value of largest size. A coupling is the size of eQVzz/h, for the isotope's tabulated quadrupole moment Q (Stone, IAEA, INDC(NDS)-0833, 2021). A site's number counts its element's sites in the structure's order.", "The remaining notes are on the crystal's structure and ground state.", "r²SCAN puts the magnetic metals Cr, Fe and Co too low in energy beside many of their compounds, so one that has been made can seem unstable, most of all where that element is among its competing phases.", "r²SCAN can give a metal moments that are too large, or that the real one lacks, and can choose the wrong order."], "caution": "Some of these results are doubtful; see the notes after them.", "structure": {"cell": {"a": 4.932, "c": 52.251}, "sites": [["Nb", "3a", 0, 0, 0], ["Nb", "6c", 0, 0, 0.0838], ["Nb", "6c", 0, 0, 0.1729], ["Nb", "6c", 0, 0, 0.2246], ["Nb", "6c", 0, 0, 0.2739], ["Nb", "6c", 0, 0, 0.3263], ["Nb", "6c", 0, 0, 0.4179], ["Co", "3b", 0, 0, 0.5], ["Co", "18h", 0.1626, 0.8374, 0.6272], ["Co", "18h", 0.1668, 0.8332, 0.1294]], "relaxed_in": "r²SCAN", "starting_structure": "a guess, made by putting other elements into another crystal's structure, and relaxing or resizing it with learned potentials"}, "values": {"sites": {"Nb1": {"Vzz_1e21_V_per_m2": -3.62, "asymmetry": 0.81, "Vzz_axis": "along c", "isotope": "93Nb", "quadrupole_coupling_size_MHz": 28.0, "highest_NQR_line_MHz": 4.41}, "Nb2": {"Vzz_1e21_V_per_m2": -6.85, "asymmetry": 0.4, "Vzz_axis": "along c", "isotope": "93Nb", "quadrupole_coupling_size_MHz": 53.0, "highest_NQR_line_MHz": 8.71}, "Nb3": {"Vzz_1e21_V_per_m2": 3.07, "asymmetry": 0.85, "Vzz_axis": "along c (towards a neighbouring Nb)", "isotope": "93Nb", "quadrupole_coupling_size_MHz": 23.8, "highest_NQR_line_MHz": 3.72}, "Nb4": {"Vzz_1e21_V_per_m2": 12.7, "asymmetry": 0.19, "Vzz_axis": "along c (towards a neighbouring Nb)", "isotope": "93Nb", "quadrupole_coupling_size_MHz": 98.0, "highest_NQR_line_MHz": 16.3}, "Nb5": {"Vzz_1e21_V_per_m2": 12.4, "asymmetry": 0.09, "Vzz_axis": "along c (towards a neighbouring Nb)", "isotope": "93Nb", "quadrupole_coupling_size_MHz": 95.9, "highest_NQR_line_MHz": 16.0}, "Nb6": {"Vzz_1e21_V_per_m2": -0.76, "asymmetry": 0.15, "Vzz_axis": "towards a neighbouring Nb", "isotope": "93Nb", "quadrupole_coupling_size_MHz": 5.86, "highest_NQR_line_MHz": 0.975}, "Nb7": {"Vzz_1e21_V_per_m2": -6.91, "asymmetry": 0.2, "Vzz_axis": "along c", "isotope": "93Nb", "quadrupole_coupling_size_MHz": 53.5, "highest_NQR_line_MHz": 8.89}, "Co1": {"Vzz_1e21_V_per_m2": -1.82, "asymmetry": 0.86, "isotope": "59Co", "quadrupole_coupling_size_MHz": 18.5, "highest_NQR_line_MHz": 3.65}, "Co2": {"Vzz_1e21_V_per_m2": 1.67, "asymmetry": 0.56, "isotope": "59Co", "quadrupole_coupling_size_MHz": 17.0, "highest_NQR_line_MHz": 3.51}, "Co3": {"Vzz_1e21_V_per_m2": -1.92, "asymmetry": 0.07, "isotope": "59Co", "quadrupole_coupling_size_MHz": 19.4, "highest_NQR_line_MHz": 4.17}}}, "ground_state": {"method": "r²SCAN", "program": "dft", "energy_above_hull_meV_per_atom": 53, "magnetic_order": "ferrimagnetic", "kind_of_order_is_decided_in_this_method": false}, "notes_on_the_results": {"notes": ["By Löwdin's projections, Nb4's d orbitals hold 4.44 electrons, and dxy + dx²−y² − (dxz + dyz)/2 − dz² is −0.20, with z along the axis of Vzz; Nb5's d orbitals hold 4.44 electrons, and dxy + dx²−y² − (dxz + dyz)/2 − dz² is −0.17, with z along the axis of Vzz; Nb7's d orbitals hold 4.36 electrons, and dxy + dx²−y² − (dxz + dyz)/2 − dz² is +0.08, with z along the axis of Vzz. These counts move charge from anions to cations, so they compare only between sites with like neighbours, and to about 0.03 electron. A positive imbalance makes Vzz more positive, but uneven p orbitals, which aren't counted, often outweigh it.", "At Co1, Co2 and Co3, a coarser mesh of k-points may change the gradient by up to a quarter, or by 0.04 × 10²¹ V/m² where it is small.", "The gradients are those of the magnetic state, whose order, uneven filling of the orbitals or slight distortion can give a site a gradient or an asymmetry that the structure's symmetry forbids. Where it makes a site's atoms differ, the largest is given. Vzz runs from +1.39 to +1.67 at Co2 and from −1.92 to +1.46 at Co3. An NQR line leaves out the hyperfine field of that order, which would split it.", "Where the asymmetry is near 1, Vzz's sign and axis say little.", "The remaining notes are on the crystal's structure and ground state.", "The crystal lies 53 meV per atom above another structure of this formula, one built by analogy with a form of NbRh, in space group Pm-3m.", "The magnetic order is undecided, since the lowest states are too close to rank with confidence.", "In its magnetic order, a distortion strains the crystal by up to 2.2% and shifts atoms by up to 0.09 Å, which is averaged out in the structure that is given."]}, "run_times": {"this_property": ["r²SCAN single point with electric field gradients, 2 runs (26 atoms, spin-polarised): 3.1 min (288 k-points) and 3.4 min (150 k-points) on 16 vCPUs.", "r²SCAN single point (26 atoms, 240 k-points, spin-polarised): 5.0 min on 16 vCPUs (Intel Xeon).", "Together these used 3.1 vCPU-hours."]}}